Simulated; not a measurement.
{"formula": "Ba2Ir2ZnSn3", "space_group": "Cm", "property": "Mössbauer parameters", "of": {"nucleus": "193Ir"}, "method": {"name": "r²SCAN", "program": "dft", "known_error": "These runs use's own PAW data, which differ from the ground state's."}, "notes": ["Spin–orbit coupling is left out, which can move the gradients at and beside Ir and Sn. In our tests it moved some heavy elements' by next to nothing, and Bi's in Bi₂Se₃ by over half."], "values": {"sites": {"Ir1": {"isomer_shift_mm_per_s": 0.11, "quadrupole_splitting_mm_per_s": 2.96, "Vzz_1e21_V_per_m2": 19.0, "asymmetry": 0.21, "Vzz_axis": "at 81° to its shortest bond (to Zn)"}, "Ir2": {"isomer_shift_mm_per_s": 0.02, "quadrupole_splitting_mm_per_s": 2.66, "Vzz_1e21_V_per_m2": 16.5, "asymmetry": 0.54, "Vzz_axis": "along a"}}, "mean_isomer_shift_mm_per_s": 0.07}, "structure": {"cell": {"a": 12.279, "b": 4.413, "c": 7.671, "beta": 90.27}, "sites": [["Ba", "2a", 0, 0, 0], ["Ba", "2a", 0.1051, 0, 0.5101], ["Ir", "2a", 0.262, 0, -0.0001], ["Ir", "2a", 0.8274, 0, 0.4965], ["Zn", "2a", 0.7441, 0, 0.8101], ["Sn", "2a", 0.3763, 0, 0.7], ["Sn", "2a", 0.3827, 0, 0.3047], ["Sn", "2a", 0.7158, 0, 0.1858]], "relaxed_in": "r²SCAN", "starting_structure": "a calculated one from the Open Quantum Materials Database"}, "ground_state": {"method": "r²SCAN", "program": "dft", "energy_above_hull_meV_per_atom": 40, "magnetic_order": "none"}, "notes_on_the_results": {"notes": ["The parameters are for atoms at rest. Velocities are for the γ ray of 73 keV. The splitting has the sign of eQVzz, for the ground level's tabulated quadrupole moment Q of +751 mb (Stone, IAEA, INDC(NDS)-0833, 2021). A site's number counts its element's sites in the structure's order.", "By Löwdin's projections in the DFT code, Ir1's d orbitals hold 8.33 electrons, and dxy + dx²−y² − (dxz + dyz)/2 − dz² is −0.09, with z along the axis of Vzz; Ir2's d orbitals hold 8.28 electrons, and dxy + dx²−y² − (dxz + dyz)/2 − dz² is −0.16, with z along the axis of Vzz. These counts move charge from anions to cations, so they compare only between sites with like neighbours, and to about 0.03 electron. A positive imbalance makes Vzz more positive, but uneven p orbitals, which aren't counted, often outweigh it.", "The isomer shift is against Ir metal, from the density at the nucleus by a straight line that is fitted to the measured shifts of 7 sites. So few sites make the known error itself unsure, and five of them are complex ions, which we calculated in salts of our own choice."]}, "run_times": {"this_property": ["r²SCAN single point with electric field gradients (8 atoms, 1,920 k-points): 28 s on 16 vCPUs (AMD EPYC).", "r²SCAN single point with electric field gradients on a coarser k-mesh as a check (8 atoms, 960 k-points): 68 s on 4 vCPUs (Intel Xeon).", "r²SCAN single point (8 atoms, 480 k-points): 31 s on 16 vCPUs (AMD EPYC).", "Together these used 20 vCPU-minutes."]}}